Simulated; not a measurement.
{"film": "amorphous In–Ga–Zn oxide (In:Ga:Zn = 1:2:1)", "defect": "an oxygen vacancy", "method": "Plane-wave PAW DFT in VASP 6.6.1, with the potentials In_d, Ga_d_GW, Zn, O and H, at 450 eV, in a periodic amorphous cell of about 72 metal atoms, made self-consistent at the one k-point (¼, ¼, ¼). Each run begins with a rough one in PBEsol, which in a charged cell gives a BRMIX warning, as it starts from neutral atoms. Every run is a single point at a structure that r²SCAN relaxed in our DFT code, in a cell that a learned potential had quenched. A defect's structure is a minimum from a search about one site. It needn't be the lowest there, nor its charge the stable one. The cell has one defect for about 100 O, and a uniform background cancels any charge. Its O are matched to the perfect film's by the least movement, which also names any vacant site, and a distance from the defect is from the nearest of that site and its H. The O K edge is the absorption of X-rays by one O's 1s electron, in the dipole approximation, as the mean of three polarisations. The cell is made self-consistent, without spin, with a whole 1s electron or half of one taken from that O and from the cell, in the meta-GGA r²SCAN or LAK. With that density held, the empty levels are found at four special k-points. A line's energy is its level, plus the cost in total energy of the whole hole in the same functional, plus one constant for each method, which puts crystalline ZnO's highest peak at 537.6 eV, the median of seven published spectra, which span 1.1 eV. Lines are Gaussians, 1 eV wide at half height, and there are no vibrations or excitations of a second electron. Everything is for 528 to 548 eV. The edge is where the cross-section first reaches 0.25 Mb, the mean energy is weighted by it, and a peak is a maximum that stands out by 3% of the highest. An initial-state shift is the depth of r²SCAN's 1s level with no hole, less the mean in the perfect cell. For that, the levels of the half of the atoms that lie furthest from the defect are aligned with the perfect cell's. The O is the hydroxyl's, or at a vacancy the one within 4 Å whose level the vacancy changes most, up or down. It's compared with the O at the same site of the perfect film. A film's spectrum would be the mean over all its O. In, Ga and Zn count as bonded to O within 2.65, 2.35 and 2.5 Å, and to H within 2.45, 2.2 and 2.25, and H to O within 1.3.", "film's_making": "The film is modelled by 8 cubic, periodic and stoichiometric cells of 171 atoms, with no surface and no hydrogen of their own. A learned potential cooled each from a melt, at 10 K/ps from 1,900 to 700 K, at no pressure. r²SCAN relaxed the cells to zero pressure, though a cube keeps a shear stress of about 1 GPa, and aged them: it put a vacancy (neutral, and +2) or a proton at each O, or a hydride beside each metal atom, relaxed, undid that and relaxed again, and kept any form that was over 0.04 eV lower with no O–O or metal–metal bond. A wider search can still find lower ones. A sputtered or ALD film isn't made so, and its structure may differ.", "known_errors": "At three sites in r²SCAN with a whole hole, a 3×3×3 mesh in place of the four k-points changed the cross-section by 1% on average, and moved the edge and peaks by at most 0.1 eV, though a faint peak can come or go. No larger cell was tried, and no second code has repeated a spectrum.", "lab_check": "Six measured peaks of crystalline β-Ga₂O₃, In₂O₃ and Mg(OH)₂ were compared with our nearest ones. On the scale that we had fixed beforehand, from the highest peaks of ZnO and MgO, r²SCAN's with a whole hole were 1.0 eV off on average, or 30% of the peaks' spacing, which misses our bar of 15%. That matched different peaks of MgO, so after seeing the spectra we set the scale here on ZnO alone. On it the miss is 0.5 eV (15%) with a whole hole in either functional, which is no fresh test. Half a hole does as well on the oxides, but gives no separate first peak in the hydroxide. The heights weren't checked, and we found no measured spectrum of a film like these or of a defect.", "series": "O K edges: oxygen vacancies in amorphous In–Ga–Zn oxide (In:Ga:Zn = 1:2:1)", "cell": {"name": "cell 6, site 119", "atoms_with_no_defect": "In18 Ga36 Zn18 O99", "side_Å": 13.02, "film's_density_g/cm³": 5.66}, "charge": "0", "metals_about_the_vacant_site_in_the_perfect_film": "InGa2", "atoms_within_4_Å_of_the_defect_or_described_below,_by_their_numbers_in_this_cell,_xyz_in_Å": "the vacant site: 0.00 0.00 0.00; Ga 25: 1.32 -0.70 -0.27; Ga 53: -0.82 -1.42 0.74; O 87: 2.31 0.92 -0.49; O 140: -2.08 1.47 0.55; O 134: -1.07 -0.58 2.46; O 95: -2.49 -1.46 -0.05; In 9: -1.02 2.57 -0.84; In 4: -0.92 1.58 2.30; O 83: 0.03 -1.02 -2.79; O 104: 2.67 -1.35 0.99; O 130: 0.34 2.97 1.02; O 129: 1.98 -1.98 -1.52; Zn 64: -3.16 0.28 -0.65; O 75: -2.13 1.37 -2.14; O 169: -0.06 -3.06 1.31; Ga 49: 2.23 2.13 -1.89; Zn 55: 1.62 -2.54 2.20; O 99: 0.70 3.17 -1.86; Zn 57: 3.67 0.39 0.92; Ga 39: -0.12 -2.85 -2.57; In 14: -1.64 -0.10 -3.49", "O": "atom 129", "is": "the most changed O within 4 Å", "neighbours_(and_how_many_O_each_metal_has)": "Ga at 1.91 Å (3 O), In at 2.09 Å (6 O), In at 2.10 Å (6 O)", "from_the_defect_Å": 3.18, "in_the_perfect_film": "Ga at 1.85 Å (4 O), In at 2.10 Å (6 O), In at 2.11 Å (6 O)", "moved_from_there_Å": 0.07, "initial-state_shift_in_r²SCAN_eV": -0.1, "of_which_the_change_from_the_perfect_film_eV": -0.29, "absorption_in_the_perfect_film": {"cross-section_in_Mb_at_every_0.5_eV_from_528_eV": {"r²SCAN, whole hole": "0.00 0.00 0.00 0.00 0.00 0.01 0.04 0.12 0.30 0.64 0.94 1.06 1.07 0.97 0.78 0.55 0.50 0.58 0.59 0.58 0.68 0.72 0.67 0.62 0.60 0.57 0.54 0.52 0.49 0.45 0.37 0.29 0.27 0.28 0.30 0.33 0.36 0.36 0.36 0.38 0.39", "r²SCAN, half a hole": "0.00 0.00 0.00 0.00 0.00 0.02 0.07 0.17 0.36 0.62 0.85 0.99 0.98 1.00 0.96 0.76 0.69 0.70 0.69 0.77 0.83 0.81 0.76 0.73 0.72 0.71 0.70 0.69 0.65 0.55 0.43 0.36 0.33 0.33 0.36 0.39 0.39 0.39 0.40 0.41 0.41", "LAK, whole hole": "0.00 0.00 0.00 0.00 0.00 0.01 0.05 0.13 0.33 0.65 0.92 1.03 1.03 0.92 0.73 0.54 0.51 0.55 0.55 0.56 0.67 0.69 0.63 0.59 0.57 0.52 0.51 0.50 0.47 0.43 0.36 0.30 0.27 0.28 0.30 0.33 0.36 0.36 0.36 0.38 0.38"}, "peaks_in_eV_(and_Mb)": {"r²SCAN, whole hole": "533.8 (1.08), 538.4 (0.72)", "r²SCAN, half a hole": "533.6 (1.00), 534.7 (1.01), 538.0 (0.84)", "LAK, whole hole": "533.7 (1.05), 538.3 (0.70)"}, "edge_eV": {"r²SCAN, whole hole": 531.9, "r²SCAN, half a hole": 531.75, "LAK, whole hole": 531.83}, "mean_energy_eV": {"r²SCAN, whole hole": 538.47, "r²SCAN, half a hole": 538.64, "LAK, whole hole": 538.46}}, "absorption_with_the_defect": {"cross-section_in_Mb_at_every_0.5_eV_from_528_eV": {"r²SCAN, whole hole": "0.00 0.00 0.00 0.00 0.00 0.03 0.12 0.27 0.46 0.69 0.85 0.86 0.77 0.66 0.61 0.58 0.56 0.57 0.56 0.61 0.71 0.75 0.78 0.78 0.71 0.63 0.59 0.53 0.50 0.45 0.34 0.30 0.30 0.32 0.33 0.33 0.32 0.32 0.35 0.37 0.36", "r²SCAN, half a hole": "0.00 0.00 0.00 0.00 0.02 0.08 0.17 0.34 0.53 0.71 0.86 0.90 0.81 0.74 0.69 0.65 0.63 0.61 0.65 0.74 0.79 0.84 0.90 0.91 0.86 0.81 0.74 0.71 0.68 0.54 0.43 0.39 0.38 0.38 0.38 0.37 0.35 0.37 0.40 0.40 0.40", "LAK, whole hole": "0.00 0.00 0.00 0.00 0.01 0.05 0.15 0.29 0.47 0.68 0.82 0.81 0.72 0.63 0.60 0.58 0.56 0.55 0.52 0.59 0.69 0.71 0.74 0.74 0.66 0.61 0.59 0.52 0.49 0.44 0.34 0.30 0.30 0.31 0.33 0.33 0.32 0.33 0.35 0.36 0.36"}, "peaks_in_eV_(and_Mb)": {"r²SCAN, whole hole": "533.3 (0.87), 539.2 (0.79)", "r²SCAN, half a hole": "533.3 (0.91), 539.3 (0.92)", "LAK, whole hole": "533.2 (0.83), 539.2 (0.75)"}, "edge_eV": {"r²SCAN, whole hole": 531.45, "r²SCAN, half a hole": 531.26, "LAK, whole hole": 531.37}, "mean_energy_eV": {"r²SCAN, whole hole": 538.55, "r²SCAN, half a hole": 538.66, "LAK, whole hole": 538.54}}, "change_from_the_perfect_film_eV": {"edge": {"r²SCAN, whole hole": -0.45, "r²SCAN, half a hole": -0.49, "LAK, whole hole": -0.47}, "mean energy": {"r²SCAN, whole hole": 0.08, "r²SCAN, half a hole": 0.02, "LAK, whole hole": 0.08}}, "run_times": ["r²SCAN ground state, with core levels and field gradients, in VASP, 2 runs (170 to 171 atoms): 672 to 1,251 s each on 16 vCPUs (AMD EPYC).", "r²SCAN single point with a core hole, and its absorption at that density, in VASP, 2 runs (170 to 171 atoms): 1,848 to 2,598 s each on 16 vCPUs (Intel Xeon).", "r²SCAN single point with half a core hole, and its absorption at that density, in VASP, 2 runs (170 to 171 atoms): 2,113 to 3,154 s each on 16 vCPUs (AMD EPYC, Intel Xeon).", "LAK single point with a core hole, and its absorption at that density, in VASP, 2 runs (170 to 171 atoms): 2,543 to 2,616 s each on 16 vCPUs (AMD EPYC).", "LAK ground state, with core levels and field gradients, in VASP, 2 runs (170 to 171 atoms): 949 to 963 s each on 16 vCPUs (AMD EPYC, Intel Xeon)."]}